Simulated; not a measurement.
{"formula": "NaNO", "space_group": "P2_1/c", "property": "effective masses", "method": {"name": "r²SCAN without spin–orbit coupling or phonons, as the bare bands' conductivity masses, averaged over each edge's carriers at 300 K", "program": "The DFT code and BoltzTraP2 26.3.1"}, "notes": ["A carrier's mass is the harmonic mean over directions.", "The distance to the next band is the least at one k-point, among the states within 0.1 eV of the edge.", "Coordinates of k are in the reciprocal axes of the conventional cell.", "The remaining notes are on the crystal's structure and ground state.", "The gap in r²SCAN is typically 20 to 30% too narrow, by our tests."], "caution": "Some of these results are doubtful; see the notes after them.", "values": {"electron_mass_mₑ": 6.4, "electron_masses_by_direction_mₑ": {"along b": 4.4, "at 13° from [10−1]": 6.1, "at 3° from [101]": 12}, "electron_density_of_states_mass_mₑ": 8.3, "effective_density_of_conduction_states_at_300_K_per_cm3": 6e+20, "conduction_bottom_at": "Γ", "distance_to_the_next_conduction_band_eV": 0.0, "hole_mass_mₑ": 7.0, "hole_masses_by_direction_mₑ": {"at 5° from c": 4.3, "along b": 9.9, "at 5° from the normal to the bc plane": 10}, "hole_density_of_states_mass_mₑ": 9.7, "effective_density_of_valence_states_at_300_K_per_cm3": 7.6e+20, "valence_top_at": "near k = (0.5, 0.39, 0)", "distance_to_the_next_valence_band_eV": 0.0}, "structure": {"cell": {"a": 5.087, "b": 9.138, "c": 6.034, "beta": 98.73}, "sites": [["Na", "4e", 0.1808, 0.0644, 0.2811], ["Na", "4e", 0.2886, 0.7487, 0.9356], ["N", "4e", 0.2837, 0.1715, 0.8435], ["N", "4e", 0.4043, 0.0716, 0.7528], ["O", "4e", 0.0271, 0.1526, 0.8626], ["O", "4e", 0.2704, 0.5495, 0.1783]], "relaxed_in": "r²SCAN", "starting_structure": "a calculated one from the Open Quantum Materials Database"}, "ground_state": {"method": "r²SCAN", "program": "dft", "energy_above_hull_meV_per_atom": 72, "magnetic_order": "none"}, "notes_on_the_results": {"on_the_method": {"known_error": "We have no test on bands as narrow as its electrons' and holes', whose masses depend strongly on the functional, and whose real carriers often hop as small polarons."}}, "run_times": {"this_property": ["r²SCAN single point with band energies, 5 runs (24 atoms, 40 k-points): from 13 s (bands at 262 k-points) to 30 s (bands at 320 k-points) on 16 vCPUs, summing to 1.8 min.", "r²SCAN single point with band energies (24 atoms, 40 k-points, bands at 2 k-points): 14 s on 4 vCPUs (AMD EPYC).", "BoltzTraP2, band interpolation and Boltzmann transport (24 atoms, 12 bands, 573 irreducible k-points): 11 s on 4 vCPUs (AMD EPYC).", "Together these used 31 vCPU-minutes."]}}